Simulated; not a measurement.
{"formula": "Hf2TiRu", "space_group": "P4/mmm", "property": "orbital make-up of the electronic states", "method": {"name": "r²SCAN, with Löwdin's projections of the states", "program": "our DFT code", "known_error": "In our tests on 61 crystals, our DFT code and VASP agreed within 0.05 eV on a centre and 1 point on a share nine times in ten, but another choice of orbitals often changes a share by 10 to 60% of itself, and typically moves a centre by 0.1 eV, or by 0.3 for an early metal's d and 0.7 for a metal's p."}, "notes": ["Our DFT code projects the states on free atoms' orbitals, made orthogonal by Löwdin's method, and our own script averages over energy, so counts and shares are approximate.", "A shell's centre is the mean energy of the middle 80% of its filled states, over all its element's atoms, and its marks are the means around their 10% and 90% points. Its count includes its share of the bonds, so a formally empty shell has one too.", "Energies are from the Fermi level, and states are counted down to −12 eV, or −17 for Hf 5d and Ti 3d. A shell may have gaps between its marks, so its centre is a mean and needn't be a level. Weight in a distant band can pull a mark far out, and the centre too.", "Densities of states are of both spins, and are converged to about 5%, except beside narrow peaks and in dips. Those at the Fermi level are averaged over about 0.1 eV, so beside a steep edge they take in its tail.", "The rest of the states lies in shells that aren't named, such as most elements' outer s, or in no orbital, as between the atoms. Most metals' empty p shells aren't projected on, so their neighbours' counts and shares take in part of that weight.", "These states are calculated without spin–orbit coupling, which would split Hf 5d.", "The remaining notes are on the crystal's structure and ground state.", "r²SCAN can give a metal moments that are too large, or that the real one lacks, and can choose the wrong order."], "values": {"filled_shells": {"Hf 5d": {"electrons_per_atom": 3.0, "centre_eV": -2.09, "lower_mark_eV": -4.0, "upper_mark_eV": -0.5}, "Ti 3d": {"electrons_per_atom": 2.9, "centre_eV": -1.07, "lower_mark_eV": -2.7, "upper_mark_eV": -0.4}, "Ru 4d": {"electrons_per_atom": 7.4, "centre_eV": -2.71, "lower_mark_eV": -4.1, "upper_mark_eV": -1.3}}, "states_at_the_fermi_level_per_eV_per_atom": 0.94, "mean_states_per_eV_per_atom_in_ranges_from_the_fermi_level": {"−1.5 to 0 eV": 1.02, "−0.3 to 0 eV": 0.68, "0 to 0.3 eV": 0.81, "0 to 1.5 eV": 0.77}, "shares_at_the_fermi_level_percent": {"Hf 5d": 42, "Ti 3d": 29, "Ru 4d": 11, "the rest": 18}, "states_at_the_fermi_level_per_eV_per_atom_of_its_element": {"Hf 5d": 0.79, "Ti 3d": 1.11, "Ru 4d": 0.41}}, "structure": {"cell": {"a": 3.257, "c": 6.954}, "sites": [["Hf", "2g", 0, 0, 0.2695], ["Ti", "1c", 0.5, 0.5, 0], ["Ru", "1d", 0.5, 0.5, 0.5]], "relaxed_in": "r²SCAN", "starting_structure": "a calculated one from the Alexandria database"}, "ground_state": {"method": "r²SCAN", "program": "our DFT code", "energy_above_hull_meV_per_atom": 57, "magnetic_order": "antiferromagnetic"}, "notes_on_the_results": {"notes": ["Within 1.5 eV of the Fermi level the density of states, per eV and atom and averaged over about 0.1 eV, is highest (1.76) at −0.95 eV. It stays above half of that from −1.23 to −0.48 eV. Within 1.5 eV of the Fermi level it is lowest (0.57) at −0.25 eV."]}, "run_times": {"this_property": ["Our DFT code, r²SCAN single point with density of states (8 atoms, 8×8×8 k-mesh, 15×15×15 k-mesh for the density of states, spin-polarised): 33 s on 16 vCPUs (AMD EPYC)."]}}